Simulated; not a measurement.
{"formula": "BaAg2IrBr8", "space_group": "P-1", "property": "Mössbauer parameters", "of": {"nucleus": "193Ir"}, "method": {"name": "r²SCAN+rVV10", "program": "dft", "known_error": "These runs use's own PAW data, which differ from the ground state's."}, "notes": ["Spin–orbit coupling is left out, which can move the gradients at and beside Ir. In our tests it moved some heavy elements' by next to nothing, and Bi's in Bi₂Se₃ by over half."], "caution": "The crystal's structure or ground state is in some doubt; see the notes after the results.", "values": {"sites": {"Ir": {"isomer_shift_mm_per_s": -1.6, "quadrupole_splitting_mm_per_s": -1.19, "Vzz_1e21_V_per_m2": -7.32, "asymmetry": 0.56, "Vzz_axis": "at 77° to its shortest bond (to Br)"}}}, "structure": {"cell": {"a": 6.157, "b": 6.7, "c": 8.843, "alpha": 90.5, "beta": 92.95, "gamma": 111.17}, "sites": [["Ag", "2i", 0.0107, 0.4927, 0.7518], ["Ba", "1a", 0, 0, 0], ["Ir", "1b", 0, 0, 0.5], ["Br", "2i", 0.2343, 0.7716, 0.4863], ["Br", "2i", 0.2495, 0.2477, 0.3173], ["Br", "2i", 0.2674, 0.2253, 0.7085], ["Br", "2i", 0.301, 0.6928, 0.9885]], "relaxed_in": "r²SCAN+rVV10", "starting_structure": "a calculated one from the Alexandria database"}, "ground_state": {"method": "r²SCAN+rVV10", "program": "dft", "energy_above_hull_meV_per_atom": 49, "magnetic_order": "none"}, "notes_on_the_results": {"notes": ["The parameters are for atoms at rest. Velocities are for the γ ray of 73 keV. The splitting has the sign of eQVzz, for the ground level's tabulated quadrupole moment Q of +751 mb (Stone, IAEA, INDC(NDS)-0833, 2021).", "By Löwdin's projections in the DFT code, Ir's d orbitals hold 7.73 electrons, and dxy + dx²−y² − (dxz + dyz)/2 − dz² is −0.13, with z along the axis of Vzz. These counts move charge from anions to cations, so they compare only between sites with like neighbours, and to about 0.03 electron. A positive imbalance makes Vzz more positive, but uneven p orbitals, which aren't counted, often outweigh it.", "The isomer shift is against Ir metal, from the density at the nucleus by a straight line that is fitted to the measured shifts of 7 sites. So few sites make the known error itself unsure, and five of them are complex ions, which we calculated in salts of our own choice.", "The remaining notes are on the crystal's structure and ground state.", "The ground state's Fermi level lies about 0.2 eV below a gap of about 1.8 eV, with 1 hole between them for every 12 atoms.", "In our runs, under 1% of the halogen-rich crystals that began from a measured structure were metals without moments. So the real crystal may distort, split its valences or take moments, and have a gap, though HSE06 seldom opened one in such a metal's own structure."]}, "run_times": {"this_property": ["r²SCAN+rVV10 single point with electric field gradients (12 atoms, 576 k-points): 33 s on 16 vCPUs (Intel Xeon).", "r²SCAN+rVV10 single point with electric field gradients on a coarser k-mesh as a check (12 atoms, 280 k-points): 2.4 min on 4 vCPUs (Intel Xeon).", "r²SCAN+rVV10 single point (12 atoms, 280 k-points): 39 s on 16 vCPUs (Intel Xeon).", "Together these used 29 vCPU-minutes."]}}